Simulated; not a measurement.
{"formula": "Fe6NiPt5", "space_group": "Immm", "property": "magnetic moments under pressure", "method": {"name": "r²SCAN, from cells of slightly less and more volume with the shape and atoms relaxed, at 0 K", "program": "dft", "known_error": "In our tests of r²SCAN on three strongly magnetic metals, the net moment's fall with pressure was within 12% of the measured one in two of them, but three times too small in YFe₂, and in 29 crystals whose d ln m/d ln V was 1 or more, another meta-GGA found no magnetic order in half, and typically differed by a factor of two in the rest."}, "notes": ["The values leave out spin–orbit coupling.", "The remaining notes are on the crystal's structure and ground state.", "r²SCAN puts the magnetic metals Cr, Fe and Co too low in energy beside many of their compounds, so one that has been made can seem unstable, most of all where that element is among its competing phases.", "r²SCAN can give a metal moments that are too large, or that the real one lacks, and can choose the wrong order."], "structure": {"cell": {"a": 3.809, "b": 7.429, "c": 11.453}, "sites": [["Fe", "4g", 0, 0.2462, 0], ["Fe", "8l", 0, 0.2527, 0.3363], ["Ni", "2b", 0, 0.5, 0.5], ["Pt", "2c", 0.5, 0.5, 0], ["Pt", "4i", 0, 0, 0.1601], ["Pt", "4j", 0.5, 0, 0.3313]], "relaxed_in": "r²SCAN", "starting_structure": "a calculated one from the Alexandria database"}, "values": {"log_moment_slope_with_log_volume": 0.44, "hydrostatic_bulk_modulus_GPa": 211}, "ground_state": {"method": "r²SCAN", "program": "dft", "energy_above_hull_meV_per_atom": 8, "magnetic_order": "ferromagnetic"}, "notes_on_the_results": {"notes": ["With 2% less and more volume (steps of 0.02 in ln V), and the shape and atoms relaxed, in the same magnetic order, the pressure changes by +4.43 and −4.02 GPa, which is a bulk modulus of 211 GPa. Each 1% of volume changes a by 0.36%, b by 0.29% and c by 0.36%.", "The integral of the spin density's size, which is 1.96 μB per atom, changes by −0.91% when squeezed and by +0.87% when stretched, so d ln m/d ln V is 0.44. The net moment changes by −0.171 and +0.164 μB per formula unit."]}, "run_times": {"this_property": ["r²SCAN relaxation in a fixed cell, 6 runs (12 atoms, 540 k-points, spin-polarised): from 13 s (1 step) to 78 s (3 steps) on 16 vCPUs, summing to 3.8 min."]}}